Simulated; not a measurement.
{"material": "amorphous SiO₂/largely crystalline HfO₂ with an oxide layer of 50% Cs and 50% Hg", "family": "dipole layers between amorphous silica and largely crystalline hafnia", "design": {"dopant": "Hg", "codopant": "Cs", "share": 50}, "added_cations_1e14_per_cm2": {"Cs": 3.63, "Hg": 3.63}, "method": "Learned potentials made this structure. NEP89 quenched the two films, and PET-MAD relaxed them, and then, with every mass set to 25 u, melted the middle of the stack at 5000 K, held it at 3200 K for 4.5 ps, cooled it to 1400 K in 9 ps and then to 100 K, and relaxed it. r²SCAN at 500 eV (PAW, Γ point, dipole correction) then relaxed it for up to 12 steps, towards 0.12 eV/Å. Atoms tagged 0 stayed where the potentials put them, and those tagged 2 moved as one body. The undoped stacks' and crystalline oxides' values were calculated beforehand in the DFT code, with the same PAW files. A threshold shift is the vacuum step of a blank, which is the same stack with a layer of HfO₂, less this stack's.", "check_against_measurements": "This method missed its check: for six elements, differences between mean shifts were 0.32 V off, where 0.25 was allowed and predicting no change gives 0.44. That supports a large change's direction, and not its size. The other quantities are unchecked. No measured shift was compared for Cs. No measured shift was compared for Hg.", "limits": "There is no silicon channel, gate metal or fixed charge, and the layer was put at the interface by hand. The potentials have no explicit long-range electrostatics. PET-MAD's energies favour large dipoles more than r²SCAN's do, so it probably exaggerates differences between layers. The slab's free faces can set its gap. The melt's height is fixed by an assumed volume for each oxide, which the added thickness mostly repeats.", "note": "This is one small glass. Its step scatters from glass to glass by 0.6 to 1.2 V, depending on the layer, so only the mean of many is a prediction. A state's shares are as the DFT code divides it among the atoms, and another division would give other shares.", "zero_of_the_shifts": "The blank only adds HfO₂ to HfO₂, which should shift nothing, yet its vacuum step lies 0.26 ± 0.05 V from that of the stack with no layer, for an unknown cause. So the zero of these shifts is unsure by about that much, and those from the blank were mostly more negative than the measured ones.", "threshold_shift_of_all_cells_V": {"mean": -1.656, "standard_error": 0.107, "cells": 99, "mean_from_the_stack_with_no_layer": -1.392}, "r2SCAN": {"vacuum_step_hafnia_less_silica_eV": 0.401, "slab_gap_eV": 2.023, "highest_filled_state_shares": {"Si": 0.0, "O": 0.95, "Hf": 0.05, "Cs": 0.0, "Hg": 0.0}, "lowest_empty_state_shares": {"Si": 0.0, "O": 0.47, "Hf": 0.03, "Cs": 0.06, "Hg": 0.44}, "threshold_shift_V": -2.017, "largest_force_left_eV_per_angstrom": 0.249, "dopants": {"Cs": {"effective_coordination_number": 4.71, "oxygen_bond_angstrom": 3.052, "share_of_its_oxygens_on_Si": 0.35, "share_of_its_oxygens_on_Hf": 0.65}, "Hg": {"effective_coordination_number": 2.73, "oxygen_bond_angstrom": 2.096, "share_of_its_oxygens_on_Si": 0.11, "share_of_its_oxygens_on_Hf": 0.89}}, "Si_O_Si_bridges": 47, "oxygens_on_one_Si": 2, "O_O_bonds": 0}, "structure_from_the_learned_potentials": {"cell_angstrom": [10.5, 10.5, 30.0], "elements": "Si O Si O O O O O O Si O O O O Si Si O Si O Si O O O O Si O Si Si O O Si O O Si Si Si O O O Si O Si O O O Si Si Si Si O O O O O O O O O O O Si Si O O Si O O Si O O O O Hf O O O O O O O O O O O Hf Hf Hf O Hf O O O O O Hf Hf O O Hf O Hf O O O Hf O O O O Hf Hf O O Hf O O O O Hf Hf O O Hf Hf O O Hf O O Hf O O O Hf Hf O O O Hf O Hf O Hf O O O Cs Cs Hg Cs O Hg O O O Hg Cs Hg", "tags": "11101010110010101110000110000110000010011010110111100110111000100001110011112122211211121222111221212222121122212221211121121112211112211221222211111111111111", "positions_angstrom": [[4.834, 9.715, 11.633], [10.405, 0.965, 10.484], [2.26, 8.719, 11.656], [9.895, 1.526, 6.36], [7.723, 2.434, 12.938], [2.95, 8.216, 5.638], [3.674, 8.869, 12.475], [3.954, 6.67, 9.063], [9.642, 3.698, 12.48], [9.298, 2.48, 13.565], [7.539, 0.433, 5.591], [5.524, 9.154, 5.563], [1.463, 7.298, 11.897], [8.316, 4.594, 8.004], [7.662, 9.42, 11.619], [4.426, 3.384, 8.886], [3.532, 2.594, 12.928], [7.226, 4.543, 9.173], [2.102, 2.275, 10.658], [0.412, 2.685, 6.903], [1.203, 8.597, 7.549], [1.874, 0.763, 8.527], [1.94, 2.366, 6.487], [7.278, 6.026, 9.859], [8.032, 6.335, 11.255], [10.326, 4.081, 6.338], [7.068, 9.426, 6.033], [8.041, 10.284, 8.633], [0.317, 2.795, 8.532], [5.177, 8.774, 10.329], [10.409, 0.262, 11.952], [9.375, 7.399, 7.583], [2.1, 6.208, 7.132], [9.219, 7.242, 5.966], [4.06, 9.236, 6.292], [2.875, 1.327, 7.337], [9.066, 9.889, 12.248], [3.12, 4.274, 8.557], [8.546, 5.795, 5.641], [8.062, 3.717, 11.945], [6.28, 9.846, 12.393], [1.636, 7.568, 6.359], [7.685, 7.814, 11.72], [5.764, 4.244, 8.532], [7.717, 3.508, 10.372], [3.582, 2.147, 11.442], [8.265, 1.59, 6.468], [4.036, 8.283, 9.292], [0.506, 6.793, 10.655], [4.552, 3.047, 10.453], [7.619, 10.08, 10.15], [0.289, 7.352, 5.433], [3.415, 0.221, 6.294], [9.652, 6.087, 11.163], [2.658, 8.742, 10.068], [9.588, 9.929, 8.297], [7.507, 5.212, 12.324], [4.176, 0.607, 11.216], [9.403, 2.797, 15.119], [7.849, 1.303, 8.047], [10.303, 8.498, 8.347], [2.657, 5.803, 8.607], [1.418, 5.908, 9.672], [7.112, 9.356, 7.665], [8.732, 4.411, 6.46], [4.313, 8.902, 7.844], [8.168, 8.371, 5.432], [1.043, 1.728, 9.568], [1.257, 9.892, 12.104], [10.463, 8.125, 9.902], [4.19, 2.051, 7.983], [7.878, 3.098, 5.967], [4.274, 10.078, 19.107], [9.489, 0.902, 18.928], [0.747, 6.045, 20.848], [7.929, 10.053, 16.998], [0.718, 4.361, 24.567], [4.222, 3.334, 20.817], [4.219, 4.361, 24.567], [0.719, 9.61, 24.568], [9.471, 1.952, 22.558], [4.235, 0.798, 20.854], [2.447, 0.865, 18.945], [7.719, 9.609, 24.567], [7.704, 10.064, 19.14], [4.216, 4.79, 19.413], [5.98, 7.49, 20.407], [4.22, 9.61, 24.568], [2.469, 7.494, 20.418], [5.97, 9.927, 22.748], [5.968, 1.954, 22.558], [9.47, 9.926, 22.747], [7.725, 8.592, 20.63], [6.01, 0.882, 18.918], [0.75, 4.8, 19.075], [2.469, 8.459, 24.138], [4.216, 7.169, 24.505], [2.582, 6.125, 18.948], [9.47, 3.21, 24.14], [7.692, 3.343, 20.581], [4.22, 5.794, 23.037], [7.722, 4.36, 24.568], [7.722, 7.168, 24.508], [4.221, 1.92, 24.515], [9.472, 7.454, 20.44], [2.469, 4.679, 22.749], [4.225, 8.585, 20.6], [5.828, 6.125, 18.95], [9.47, 4.674, 22.745], [5.97, 3.209, 24.141], [9.47, 8.459, 24.139], [7.724, 0.812, 20.881], [0.72, 7.168, 24.512], [4.221, 0.548, 23.042], [2.464, 7.205, 22.554], [4.208, 6.07, 20.975], [0.72, 1.919, 24.514], [5.993, 8.866, 18.818], [7.651, 4.843, 19.064], [0.718, 10.065, 19.238], [2.471, 1.957, 22.56], [4.361, 10.27, 16.96], [9.449, 2.279, 20.392], [2.47, 3.211, 24.142], [0.72, 0.803, 20.902], [0.732, 8.593, 20.693], [2.469, 2.219, 20.418], [5.971, 4.677, 22.75], [5.97, 7.203, 22.556], [5.979, 2.209, 20.422], [7.684, 6.06, 20.855], [0.725, 3.32, 20.584], [5.847, 3.621, 18.862], [7.721, 0.544, 23.04], [0.719, 5.796, 23.038], [2.438, 8.872, 18.821], [7.476, 5.087, 17.01], [7.72, 1.918, 24.51], [0.721, 0.547, 23.041], [9.462, 6.137, 18.956], [7.722, 5.794, 23.038], [9.473, 7.202, 22.556], [5.97, 8.46, 24.138], [2.471, 9.931, 22.751], [2.569, 3.638, 18.884], [9.453, 3.655, 18.806], [2.475, 7.182, 16.408], [1.715, 4.359, 13.884], [9.249, 1.166, 16.488], [5.806, 2.34, 16.124], [10.352, 1.303, 13.188], [9.485, 8.263, 16.597], [0.875, 5.053, 16.979], [0.492, 10.14, 16.919], [9.51, 8.87, 18.912], [9.415, 5.393, 16.481], [6.096, 8.066, 15.939], [2.438, 0.003, 16.502]]}, "structure_after_r2SCAN": {"cell_angstrom": [10.5, 10.5, 30.0], "elements": "Si O Si O O O O O O Si O O O O Si Si O Si O Si O O O O Si O Si Si O O Si O O Si Si Si O O O Si O Si O O O Si Si Si Si O O O O O O O O O O O Si Si O O Si O O Si O O O O Hf O O O O O O O O O O O Hf Hf Hf O Hf O O O O O Hf Hf O O Hf O Hf O O O Hf O O O O Hf Hf O O Hf O O O O Hf Hf O O Hf Hf O O Hf O O Hf O O O Hf Hf O O O Hf O Hf O Hf O O O Cs Cs Hg Cs O Hg O O O Hg Cs Hg", "tags": "11101010110010101110000110000110000010011010110111100110111000100001110011112122211211121222111221212222121122212221211121121112211112211221222211111111111111", "positions_angstrom": [[4.842, 9.745, 11.61], [10.414, 0.944, 10.463], [2.28, 8.725, 11.634], [9.895, 1.526, 6.36], [7.91, 2.507, 12.929], [2.95, 8.216, 5.638], [3.685, 8.898, 12.467], [3.954, 6.67, 9.063], [9.794, 3.66, 12.086], [9.542, 2.635, 13.366], [7.539, 0.433, 5.591], [5.524, 9.154, 5.563], [1.503, 7.297, 11.885], [8.316, 4.594, 8.004], [7.67, 9.426, 11.631], [4.426, 3.384, 8.886], [3.542, 2.569, 12.934], [7.216, 4.564, 9.161], [2.103, 2.28, 10.653], [0.412, 2.685, 6.903], [1.203, 8.597, 7.549], [1.874, 0.763, 8.527], [1.94, 2.366, 6.487], [7.287, 6.039, 9.865], [8.045, 6.357, 11.262], [10.326, 4.081, 6.338], [7.068, 9.426, 6.033], [8.041, 10.284, 8.633], [0.317, 2.795, 8.532], [5.186, 8.763, 10.332], [10.424, 0.266, 11.938], [9.375, 7.399, 7.583], [2.1, 6.208, 7.132], [9.219, 7.242, 5.966], [4.06, 9.236, 6.292], [2.875, 1.327, 7.337], [9.067, 9.924, 12.256], [3.12, 4.274, 8.557], [8.546, 5.795, 5.641], [8.152, 3.707, 11.828], [6.282, 9.9, 12.369], [1.636, 7.568, 6.359], [7.666, 7.818, 11.775], [5.764, 4.244, 8.532], [7.661, 3.478, 10.309], [3.578, 2.154, 11.437], [8.265, 1.59, 6.468], [4.048, 8.28, 9.29], [0.525, 6.808, 10.652], [4.545, 3.062, 10.454], [7.633, 10.041, 10.145], [0.289, 7.352, 5.433], [3.415, 0.221, 6.294], [9.662, 6.146, 11.164], [2.67, 8.752, 10.051], [9.588, 9.929, 8.297], [7.592, 5.174, 12.294], [4.165, 0.614, 11.156], [9.791, 3.288, 14.797], [7.849, 1.303, 8.047], [10.303, 8.498, 8.347], [2.657, 5.803, 8.607], [1.414, 5.91, 9.659], [7.112, 9.356, 7.665], [8.732, 4.411, 6.46], [4.313, 8.902, 7.844], [8.168, 8.371, 5.432], [1.045, 1.731, 9.568], [1.254, 9.866, 12.096], [10.491, 8.143, 9.899], [4.19, 2.051, 7.983], [7.878, 3.098, 5.967], [4.09, 11.042, 18.633], [9.238, 2.001, 18.396], [0.497, 7.026, 20.281], [7.754, 10.668, 16.52], [0.538, 5.334, 24.07], [4.041, 4.33, 20.319], [4.04, 5.334, 24.07], [0.54, 10.583, 24.071], [9.292, 2.924, 22.061], [4.055, 1.781, 20.345], [2.288, 1.847, 18.438], [7.54, 10.582, 24.07], [7.48, 11.047, 18.804], [4.029, 5.759, 18.899], [5.788, 8.456, 19.942], [4.041, 10.582, 24.071], [2.308, 8.46, 19.926], [5.791, 10.9, 22.251], [5.788, 2.926, 22.061], [9.291, 10.899, 22.25], [7.503, 9.565, 20.236], [5.84, 1.852, 18.419], [0.676, 5.751, 18.571], [2.289, 9.432, 23.642], [4.037, 8.142, 24.008], [2.4, 7.099, 18.401], [9.291, 4.183, 23.643], [7.46, 4.32, 20.076], [4.04, 6.767, 22.54], [7.542, 5.333, 24.071], [7.542, 8.141, 24.011], [4.042, 2.892, 24.018], [9.317, 8.454, 20.001], [2.29, 5.651, 22.252], [4.047, 9.566, 20.126], [5.653, 7.106, 18.421], [9.291, 5.647, 22.248], [5.79, 4.182, 23.644], [9.291, 9.431, 23.642], [7.531, 1.81, 20.411], [0.54, 8.141, 24.015], [4.042, 1.52, 22.545], [2.284, 8.178, 22.057], [4.029, 7.054, 20.449], [0.541, 2.892, 24.017], [5.821, 9.835, 18.38], [7.353, 5.764, 18.565], [0.594, 11.046, 18.786], [2.292, 2.93, 22.063], [4.173, 11.189, 16.488], [9.272, 3.316, 19.922], [2.29, 4.184, 23.646], [0.529, 1.815, 20.389], [0.607, 9.573, 20.238], [2.305, 3.182, 19.941], [5.792, 5.65, 22.253], [5.791, 8.175, 22.059], [5.767, 3.175, 19.947], [7.602, 7.036, 20.25], [0.587, 4.311, 20.066], [5.642, 4.577, 18.339], [7.542, 1.517, 22.544], [0.54, 6.769, 22.541], [2.285, 9.834, 18.351], [7.295, 5.876, 16.462], [7.54, 2.891, 24.013], [0.542, 1.52, 22.544], [9.402, 7.426, 18.144], [7.542, 6.766, 22.542], [9.294, 8.175, 22.059], [5.79, 9.432, 23.641], [2.291, 10.903, 22.254], [2.419, 4.59, 18.365], [9.264, 4.85, 18.454], [1.874, 8.14, 15.773], [1.922, 4.613, 13.944], [9.07, 1.794, 16.099], [5.675, 3.029, 15.563], [10.472, 1.33, 13.15], [8.904, 8.917, 16.737], [0.706, 5.755, 16.447], [0.329, 10.88, 16.554], [9.315, 10.031, 18.683], [9.234, 5.753, 16.0], [5.668, 8.655, 15.736], [2.23, 0.865, 16.054]]}, "run_times": ["melt and quench of 2 cells with the learned potential PET-MAD, 64 runs (158 atoms): 2,548 to 8,130 s each on 4 vCPUs (AMD EPYC, Intel Xeon).", "r²SCAN relaxation, 119 runs (158 atoms): 164 to 1,508 s each on 16 vCPUs (AMD EPYC, Intel Xeon).", "HSE06 single point, 3 runs (158 atoms): 474 to 675 s each on 16 vCPUs (AMD EPYC)."]}